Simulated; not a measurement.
{"formula": "Mg8Sn2Si", "space_group": "C2/m", "property": "electric field gradients and quadrupole couplings", "method": {"name": "r²SCAN", "program": "dft", "known_error": "In our tests on 74 crystals, 83 quadrupole couplings of various elements lay typically 10% from the measured ones, and within 25% four times in five, though small ones can be far off."}, "notes": ["The gradients are for atoms at rest. Vzz is the tensor's principal value of largest size. A coupling is the size of eQVzz/h, for the isotope's tabulated quadrupole moment Q (Stone, IAEA, INDC(NDS)-0833, 2021). A site's number counts its element's sites in the structure's order.", "Spin–orbit coupling is left out, which can move the gradients at and beside Sn. In our tests it moved some heavy elements' by next to nothing, and Bi's in Bi₂Se₃ by over half."], "caution": "Some of these results are doubtful; see the notes after them.", "values": {"sites": {"Mg1": {"Vzz_1e21_V_per_m2": -0.39, "asymmetry": 0.63, "Vzz_axis": "towards a neighbouring Si", "isotope": "25Mg", "quadrupole_coupling_size_MHz": 1.86, "highest_NQR_line_MHz": 0.523}, "Mg2": {"Vzz_1e21_V_per_m2": -0.46, "asymmetry": 0.05, "Vzz_axis": "at 32° to its shortest bond (to Si)", "isotope": "25Mg", "quadrupole_coupling_size_MHz": 2.2, "highest_NQR_line_MHz": 0.66}, "Mg3": {"Vzz_1e21_V_per_m2": 0.69, "asymmetry": 0.2, "Vzz_axis": "at 68° to its shortest bond (to Sn)", "isotope": "25Mg", "quadrupole_coupling_size_MHz": 3.3, "highest_NQR_line_MHz": 0.982}, "Mg4": {"Vzz_1e21_V_per_m2": 1.02, "asymmetry": 0.23, "Vzz_axis": "at 89° to its shortest bond (to Si)", "isotope": "25Mg", "quadrupole_coupling_size_MHz": 4.93, "highest_NQR_line_MHz": 1.46}, "Sn": {"Vzz_1e21_V_per_m2": 13.4, "asymmetry": 0.4}, "Si": {"Vzz_1e21_V_per_m2": 3.25, "asymmetry": 0.27}}}, "structure": {"cell": {"a": 18.618, "b": 4.502, "c": 6.133, "beta": 100.45}, "sites": [["Mg", "4i", 0.0893, 0, 0.4463], ["Mg", "4i", 0.1439, 0, 0.9883], ["Mg", "4i", 0.2795, 0, 0.7089], ["Mg", "4i", 0.4786, 0, 0.2402], ["Sn", "4i", 0.3226, 0, 0.279], ["Si", "2a", 0, 0, 0]], "relaxed_in": "r²SCAN", "starting_structure": "a calculated one from the Alexandria database"}, "ground_state": {"method": "r²SCAN", "program": "dft", "energy_above_hull_meV_per_atom": 146, "magnetic_order": "none"}, "notes_on_the_results": {"notes": ["At Sn and Si, a coarser mesh of k-points may change the gradient by up to a quarter, or by 0.04 × 10²¹ V/m² where it is small."]}, "run_times": {"this_property": ["r²SCAN single point with electric field gradients, 2 runs (11 atoms): 8 s (384 k-points) and 16 s (864 k-points) on 16 vCPUs."]}}